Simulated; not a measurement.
{"step": "Ti(N(CH3)2)2Cl2* → Ti(N(CH3)2)2Cl* + Cl*", "covered_by": "Al*, 24 in the cell, or 17.5 a nm²", "face": "γ-TiAl(110)", "about": "Part of a network of reactions for the thermal atomic layer deposition of TiAl on itself. The slab was cut from the crystal at rev-vdW-DF2's lattice (a = 2.808, c = 4.064 Å), and is 8.4 Å thick, with its lowest 57% of atoms held and Al outermost. Its indices are those of the usual four-atom cell, whose a is √2 times that one. In rev-vdW-DF2 it had the lowest surface energy, by only 1 to 3%, of 8 endings of 5 low-index faces that aren't polar, each in its smallest cell, at chemical potentials midway between those of the film's equilibria with its two neighbouring solids. In rev-vdW-DF2's tests of this slab with Cl, CO and an adatom, a finer k-mesh than the energies' moved an energy of adsorption by up to 0.02 eV (1.3%), a wider cell (where the site was the same) by 0.02 eV (1.4%), and more held layers by 0.09 eV (6.0%), where the percentages are of those energies' mean size. The film is taken to be this form of the crystal, though it may grow in another, or be amorphous. The clean slab has no moment in rev-vdW-DF2, but r²SCAN+rVV10 has a magnetic state that is 5 meV an atom lower, which isn't used.", "method": "Plane-wave PAW DFT in our DFT code. rev-vdW-DF2 made the structures and vibrations, from starts that learned potentials proposed, and r²SCAN+rVV10, optB88-vdW and RPBE are single points on those structures. optB88-vdW is close kin to rev-vdW-DF2, so their agreement shows little. RPBE has no dispersion, so it binds large fragments too weakly, to the slab and to each other. A star marks what is adsorbed. Energies are electronic, with no zero-point energy unless they say so. PET-MAD ran with D3 dispersion. The slab is Al48Ti36, with its lowest 48 atoms held, in a cell of 1.37 nm² by 30 Å, with a dipole correction. Its k-mesh is 2×2 shifted for structures and 3×3 for energies, which are extrapolated from a Gaussian smearing of 0.2 eV. Each energy had a search for lower electronic states. rev-vdW-DF2's also tested for a magnet, and the other methods have spin only where it found one. In a bond or a structure the slab's atoms are marked (s) and the layer's (l), and z is from the slab's highest atom under the layer alone. Atoms count as bonded within 1.22 times the sum of their covalent radii plus 0.1 Å, and hollows of different stacking aren't told apart. Wavenumbers are with the slab held still, so by the reduced mass the stretch of a bond to one of its atoms is too low, by up to about half where that atom is much the lighter. The layer is held still too, so the stretch of a heavy atom's bond to one of its light atoms can be several times too low. The layer serves as the surface. Its atoms stay near their places in the lowest arrangement found in which all touch the slab, and none of the slab's moves by over about 1.8 Å. Each energy is taken against that layer alone. Whatever the equation names is added to the whole layer. Whether such a layer would form, or last at a process's temperature, isn't tested here. Each reactant and product is at its lowest found, in a cell of its own with the whole layer.", "the_layer_alone_in_rev-vdW-DF2": {"copies_by_their_bonds": {"Al to 4 Al and 1 Ti": 12, "Al to 1 Al": 12}, "contacts_of_bonding_length_between_copies": {"Al–Al": 72}}, "search": "The learned potential PET-MAD began 18 scans and 40 guesses with the bonds half made, and refined the lowest. DFT tried 3 of its lowest paths, and a lower one may exist. Moves between sites are taken to be faster than the step.", "known_errors": ["Against 15 barriers of small molecules on Ru, Rh, Ir and NiAl, derived from measurements (three are those of functionals that match molecular beams, one of them RPBE), the mean absolute error was 0.41 eV (46% of the mean size) in rev-vdW-DF2, 0.50 (55%) in r²SCAN+rVV10, 0.35 (39%) in optB88-vdW and 0.16 (18%) in RPBE. On average rev-vdW-DF2 put the 7 from the gas 0.56 eV (77%) too low, the 5 splittings on the surface 0.29 eV (31%) too low and the 3 recombinations 0.28 eV (22%) too high. In rev-vdW-DF2, 29 differences between them of over 0.2 eV (0.87 on average) were 58% off, and 86% had the right sign. So rev-vdW-DF2 missed our pass mark (0.2 eV and 25%, with differences under 50% off and 85% right in sign). RPBE met it. Trends between faces are barely tested. No measured case had a halogen, a precursor or a large ligand, or was on Mo or a silicide.", "In all 26 whole reactions that were checked against tabulated enthalpies (of metal halides, carbonyls and RuO₄), all four methods put the way from the gaseous precursor to the film too far uphill, by a mean 1.6 to 1.9 eV a molecule (47% to 57% of the mean size). Their spread doesn't show this error, and how it's shared among the steps is unknown.", "That check is of clean faces. Among spectators only two values were checked, water's binding among O on Ru and CO's barrier to burning among O on Rh (with 0.44 of a layer, against the measured 0.5), and the mean absolute error was 0.18 eV (20% of the mean size) in rev-vdW-DF2, 0.33 (37%) in r²SCAN+rVV10, 0.18 (21%) in optB88-vdW and 0.27 (30%) in RPBE. These are too few for a pass.", "A lower arrangement may exist. A fragment that is no step's reactant has seldom had such a start.", "Of 161 random states and tops on covered faces, a search twice as long from another seed found one lower by over 0.1 eV for 29 (18%), by 1.12 eV at most, and only a higher one for 25. It found one for 1 of the 2 that had none.", "In 14 random cases with no spin in the narrower cells, VASP's r²SCAN+rVV10 gave the saddles' heights over their two ends within 0.008 eV of this program's on average (1.0% of their mean size), and 0.04 eV at worst."], "outcome": "The top is a saddle that was converged on DFT's forces, with a negative curvature along its mode. DFT relaxations from its two sides gave the structures before and after it. Those could stop at 0.05 eV/Å, so either may be a shelf and no true minimum.", "top_above_the_reactants_eV": {"covered": {"rev-vdW-DF2": 0.28, "r²SCAN+rVV10": 0.34, "optB88-vdW": 0.23, "RPBE": 0.12, "range": "0.22 eV, 91% of their mean size (0.11 eV without RPBE)"}, "clean": {"rev-vdW-DF2": 0.56, "r²SCAN+rVV10": 0.64, "optB88-vdW": 0.56, "RPBE": 0.47}}, "top_above_the_free_molecule_eV": {"covered": {"rev-vdW-DF2": -1.32, "r²SCAN+rVV10": -1.53, "optB88-vdW": -1.41, "RPBE": 0.58, "range": "2.11 eV, 174% of their mean size (0.21 eV without RPBE)", "signs": "differ, but only by RPBE's"}, "clean": {"rev-vdW-DF2": -1.76, "r²SCAN+rVV10": -1.87, "optB88-vdW": -1.84, "RPBE": 0.04}}, "rise_of_the_top_from_the_clean_face_eV": {"rev-vdW-DF2": 0.45, "r²SCAN+rVV10": 0.34, "optB88-vdW": 0.43, "RPBE": 0.55, "range": "0.21 eV, 47% of their mean size (0.11 eV without RPBE)", "signs": "agree"}, "rates": {"about": "By transition-state theory, at kT/h over the highest in free energy of the top and the two sides, with no tunnelling, diffusion or count of equivalent paths. Where two fragments meet, a constant is per site, and is to be multiplied by both coverages. The adsorbate's atoms vibrate harmonically on a rigid slab, with imaginary modes and those under 50 cm⁻¹ raised to that, which understates the entropy of what is loosely bound. They leave out the layer's own vibrations and the entropy of its arrangements. The products apart have no energy here, so no rise to them is counted.", "°C": [200, 300, 400], "forward": {"rev-vdW-DF2_zero_point_change_to_the_top_eV": -0.03, "rev-vdW-DF2_prefactor_over_the_top_at_300_°C_per_s": "1.6e+13", "log10_rate_constant_per_s": {"rev-vdW-DF2": [10.5, 11.0, 11.4], "r²SCAN+rVV10": [9.9, 10.5, 10.9], "optB88-vdW": [11.0, 11.4, 11.7], "RPBE": [12.2, 12.4, 12.6], "range": [2.3, 1.9, 1.7], "range_without_RPBE": [1.1, 0.9, 0.8]}}, "from_the_gas": {"about": "Of an ideal gas that is trapped at every collision, and then either leaves or takes this step, on 15 sites a nm².", "collisions_per_site_and_s_at_10_Pa": [5600.0, 5100.0, 4700.0], "log10_chance_per_collision": {"rev-vdW-DF2": [0.0, 0.0, 0.0], "r²SCAN+rVV10": [0.0, 0.0, 0.0], "optB88-vdW": [0.0, 0.0, 0.0], "RPBE": [-15.3, -14.0, -13.0], "range": [15.3, 14.0, 13.0], "range_without_RPBE": [0.0, 0.0, 0.0]}}}, "in_rev-vdW-DF2": {"apart": {"Ti(N(CH3)2)2Cl2*": "Ti to 5 Al; N to 1 Al (×2); Cl to 1 Al (×2)"}, "along_the_path": {"before": {"eV_against_the_top_on_the_structures_mesh": -0.11, "parting_Ti1–Cl20_Å": 2.48, "bonded": "Ti to 5 Al; N to 1 Al (×2); Cl to 1 Al"}, "top": {"eV_against_the_top_on_the_structures_mesh": 0.0, "parting_Ti1–Cl20_Å": 2.96, "bonded": "Ti to 5 Al; N to 1 Al (×2); Cl to 2 Al"}, "after": {"eV_against_the_top_on_the_structures_mesh": -0.3, "parting_Ti1–Cl20_Å": 4.03, "bonded": "Ti to 5 Al; N to 1 Al (×2); Cl to 2 Al"}}, "at_the_top": {"bonds_to_the_slab_Å": {"Ti1–Al(l)": [2.87, 2.95, 3.01, 3.04, 3.09], "N6–Al(l)": [1.94], "N15–Al(l)": [1.94], "Cl20–Al(l)": [2.29, 2.81]}, "own_bonds_Å": {"Ti1–N6": 2.2, "C2–N6": 1.48, "N6–C7": 1.49, "Ti1–N15": 2.21, "C11–N15": 1.49, "N15–C16": 1.48, "Ti1–Cl20": 2.96, "Ti1–Cl21": 2.28}, "bader_charge_e": -1.5, "bader_charges_e": {"Ti1": 1.47, "C2": 0.29, "N6": -1.37, "C7": 0.28, "C11": 0.29, "N15": -1.38, "C16": 0.29, "Cl20": -0.84, "Cl21": -0.6}, "work_function_eV": {"the_layer_alone": 4.44, "with_it": 4.23}, "moment_of_the_cell_μB": 0.68, "wavenumbers_cm-1": "94i 51 65 78 83 111 123 135 149 161 188 199 209 227 238 241 252 254 262 271 293 340 370 440 463 494 506 875 880 996 1005 1065 1070 1071 1081 1119 1123 1185 1194 1372 1380 1397 1404 1408 1411 1424 1426 1433 1444 1451 1455 2886 2895 2899 2906 2956 2958 2964 2967 2990 3012 3018 3037", "structure_Å": "Ti1 0.00 0.00 4.54; C2 -1.76 -2.34 5.74; H3 -1.42 -2.04 6.74; H4 -2.76 -2.80 5.84; H5 -1.09 -3.11 5.33; N6 -1.84 -1.17 4.84; C7 -2.96 -0.34 5.37; H8 -3.90 -0.91 5.32; H9 -2.75 -0.05 6.41; H10 -3.09 0.58 4.78; C11 2.99 -0.49 5.45; H12 3.82 -1.21 5.59; H13 2.70 -0.09 6.44; H14 3.35 0.33 4.83; N15 1.84 -1.19 4.82; C16 1.54 -2.37 5.65; H17 1.15 -2.07 6.63; H18 0.82 -3.03 5.14; H19 2.46 -2.97 5.80; Cl20 1.66 2.44 4.68; Cl21 -0.15 0.60 6.74; Al(l) 0.04 -0.07 1.54; Al(l) -1.70 1.59 2.85; Al(l) 2.01 1.42 2.66; Al(l) -1.93 -1.55 2.93; Al(l) 2.09 -1.49 2.92; Al(l) 2.11 4.44 2.75"}}, "notes": ["The top's structure and vibrations were found without spin. Its single point has spin, which lowers it by 0.03 eV in rev-vdW-DF2.", "In RPBE the reactant lies above the free molecule at this structure, so barriers and rates from that state mean little there."], "doubts": ["Some of these results are doubtful; see the notes after them."], "notes_on_the_results": {"doubts": ["Ti(N(CH3)2)2Cl2* has a moment, but r²SCAN+rVV10 would make the whole slab a magnet. So that method ran without spin, and its energy includes rev-vdW-DF2's change with spin, of -0.00 eV.", "The top has a moment, but r²SCAN+rVV10 would make the whole slab a magnet. So that method ran without spin, and its energy includes rev-vdW-DF2's change with spin, of -0.04 eV."]}, "run_times": ["a search for a fragment's layers with the learned potential PET-MAD (114 atoms): 3,559 s on 16 vCPUs (AMD EPYC).", "anneals by molecular dynamics, and relaxations with a learned potential, and not DFT (108 atoms): 106 s on one shared H100.", "relaxations with a learned potential, and not DFT (108 atoms): 1 s on one shared H100.", "rev-vdW-DF2 relaxation of a slab in our DFT code, 2 runs (108 atoms): 40 to 87 s each on 16 vCPUs (AMD EPYC, Intel Xeon).", "rev-vdW-DF2 single point on a slab in our DFT code, with a search for lower electronic states, 5 runs (108 to 129 atoms): 25 to 504 s each on 16 vCPUs (AMD EPYC, Intel Xeon).", "a search for a fragment's poses with the learned potential PET-MAD (129 atoms): 2,291 s on 16 vCPUs (Intel Xeon).", "a search for a step's saddles with the learned potential PET-MAD (129 atoms): 990 s on 16 vCPUs (AMD EPYC).", "rev-vdW-DF2 search for a saddle and its ends in our DFT code, with the learned potential PET-MAD choosing the steps (129 atoms): 1,141 s on 16 vCPUs (Intel Xeon).", "r²SCAN+rVV10 single point on a slab in our DFT code, with a search for lower electronic states, 2 runs (108 to 129 atoms): 521 to 530 s each on 16 vCPUs (Intel Xeon).", "optB88-vdW single point on a slab in our DFT code, with a search for lower electronic states (108 atoms): 95 s on 16 vCPUs (Intel Xeon).", "RPBE single point on a slab in our DFT code, with a search for lower electronic states (108 atoms): 35 s on 16 vCPUs (AMD EPYC).", "optB88-vdW single point on a slab in our DFT code, with a search for lower electronic states (129 atoms): 183 s on 32 vCPUs (AMD EPYC).", "RPBE single point on a slab in our DFT code, with a search for lower electronic states (129 atoms): 168 s on 32 vCPUs (AMD EPYC).", "rev-vdW-DF2 force constants of an adsorbate by finite differences in our DFT code, 4 runs (129 atoms): 943 to 1,405 s each on 16 vCPUs (AMD EPYC, Intel Xeon)."]}